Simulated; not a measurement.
{"formula": "CaNi6Cu6", "space_group": "Immm", "property": "relaxed structure and formation energy", "method": {"name": "r²SCAN", "program": "dft", "known_error": "On alloys and other crystals with few anions or none in our tests, it missed measured formation enthalpies by 0.05 eV per atom and volumes by 1.5% on average. Its competing phases and elements may have used any of our builds. Put on one zero, their energies agreed within 0.13 meV per atom in nine of ten, but about one magnetic run in fifty ended in another state."}, "notes": ["A learned potential took the relaxation's first steps, and DFT finished it. No distortion of lower symmetry was looked for, except any that an order of spins or orbitals brings, so the crystal may be unstable against one.", "The hull is built from a list of measured and predicted phases of these elements, in the same method. Most of those were relaxed by a learned potential and then loosely by DFT, which in a few left the potential's cell as it was.", "In our tests the cohesive energies of 22 transition metals missed by 0.4 eV per atom on average, and a compound carries its elements' errors in proportion.", "The states at the Fermi level are averaged over about 0.1 eV.", "A label such as Ni1 counts that element's sites, in the structure's order.", "The formation energy is relative to fcc Ca, ferromagnetic fcc Ni and fcc Cu.", "Our list of phases has no other structure of this formula, so none was compared."], "structure": {"cell": {"a": 4.688, "b": 8.22, "c": 8.276}, "sites": [["Ca", "2a", 0, 0, 0], ["Ni", "4j", 0.5, 0, 0.2307], ["Ni", "8k", 0.25, 0.25, 0.25], ["Cu", "4g", 0, 0.3544, 0], ["Cu", "4h", 0, 0.2799, 0.5], ["Cu", "4i", 0, 0, 0.3519]], "relaxed_in": "r²SCAN", "before_relaxation": {"source": "a calculated one from the Alexandria database", "space_group": "Immm", "cell": {"a": 4.761, "b": 8.318, "c": 8.365}, "sites": [["Ca", "2a", 0, 0, 0], ["Ni", "4j", 0.5, 0, 0.2302], ["Ni", "8k", 0.25, 0.25, 0.25], ["Cu", "4g", 0, 0.3539, 0], ["Cu", "4h", 0, 0.2823, 0.5], ["Cu", "4i", 0, 0, 0.3511]]}}, "values": {"formation_energy_eV_per_atom": -0.006, "energy_above_hull_meV_per_atom": 48, "cohesive_energy_eV_per_atom": 4.11, "band_gap_eV": 0.0, "states_at_fermi_level_per_eV_per_atom": 0.63, "unenhanced_sommerfeld_coefficient_mJ_per_K2_per_mol_of_atoms": 1.48, "density_g_per_cm3": 8.06, "volume_Å3_per_atom": 12.26, "magnetic_order": "none", "dimensions_of_bonding": 3, "is_polar": false, "nearest_neighbours_Å": {"Ni–Ni": 2.34, "Cu–Cu": 2.39, "Ni–Cu": 2.39, "Ca–Cu": 2.91}, "neighbours": {"Ca": "8 Cu (4 at 2.91 and 4 at 2.96 Å) and 12 Ni (4 at 3.02 and 8 at 3.14 Å)", "Ni1": "4 Ni at 2.37 Å, 6 Cu (2 at 2.53, 2 at 2.55 and 2 at 2.63 Å) and 2 Ca at 3.02 Å [distorted icosahedron]", "Ni2": "4 Ni (2 at 2.34 and 2 at 2.37 Å), 6 Cu (2 at 2.39, 2 at 2.51 and 2 at 2.53 Å) and 2 Ca at 3.14 Å [icosahedron]", "Cu1": "7 Cu (1 at 2.39, 2 at 2.59 and 4 at 2.90 Å), 6 Ni at 2.53 Å and 1 Ca at 2.91 Å", "Cu2": "6 Ni (4 at 2.39 and 2 at 2.63 Å), 4 Cu (2 at 2.59 and 2 at 2.61 Å) and 2 Ca at 2.96 Å [distorted icosahedron]", "Cu3": "7 Cu (1 at 2.45, 2 at 2.61 and 4 at 2.90 Å), 6 Ni (4 at 2.51 and 2 at 2.55 Å) and 1 Ca at 2.91 Å"}, "lowest_mixture_of_other_formulas": [{"formula": "CaNiCu4", "space_group": "P-6m2", "share_of_atoms": 0.462, "formation_energy_eV_per_atom": -0.116, "structure_is_by_analogy": true}, {"formula": "Ni", "share_of_atoms": 0.385}, {"formula": "Cu", "share_of_atoms": 0.154}], "energy_above_that_mixture_meV_per_atom": 48}, "notes_on_the_results": {"notes": ["The relaxed crystal is itself among the listed phases, one from Alexandria.", "No lower state came from starting with parallel or opposed spins. The first, coarse run had moments, which died in the relaxation."]}, "run_times": {"relaxation_and_ground_state": ["The learned potential PET-OMat, first guess at the structure, which DFT may not use (13 atoms): 10 s on 4 vCPUs (Intel Xeon).", "r²SCAN single point, 6 runs (13 atoms): from 20 s (180 k-points, light settings) to 49 s (180 k-points, spin-polarised, light settings) on 4 vCPUs (Intel Xeon), summing to 3.6 min.", "r²SCAN single point, 5 runs: from 12 s (13 atoms, 540 k-points) to 57 s (26 atoms, 90 k-points, spin-polarised, light settings) on 16 vCPUs, summing to 2.5 min.", "r²SCAN relaxation, 3 runs (13 atoms): from 14 s (540 k-points, 4 steps) to 25 s (256 k-points, spin-polarised, 5 steps) on 16 vCPUs, summing to 62 s.", "r²SCAN single point with band energies (13 atoms, 320 k-points, bands at 224 k-points): 15 s on 16 vCPUs (AMD EPYC).", "Together these used 75 vCPU-minutes."]}}